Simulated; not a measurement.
{"formula": "BiPdSnO6", "space_group": "P-31c", "property": "plasma frequency and Fermi velocity", "method": {"name": "r²SCAN", "program": "The DFT code and BoltzTraP2 26.3.1", "known_error": "In our tests on 28 metals, its plasma frequencies missed the measured ones by 13% in the median and were mostly too high, most of all in the magnets Fe and FeSn, at 1.7 and 2.6 times the measured."}, "notes": ["BoltzTraP2 interpolated the bands from 2238 irreducible k-points. The sums over the Fermi surface are at 300 K, without spin–orbit coupling. The plasma frequency is Drude's, unscreened. All electrons are taken to have one mean free path λ, which isn't calculated. Correlations that make electrons heavier are left out."], "structure": {"cell": {"a": 5.279, "c": 9.421}, "sites": [["Bi", "2b", 0, 0, 0], ["Pd", "2c", "1/3", "2/3", 0.25], ["Sn", "2d", "2/3", "1/3", 0.25], ["O", "12i", 0.0105, 0.3626, 0.1328]], "relaxed_in": "r²SCAN", "starting_structure": "a calculated one from the Alexandria database"}, "values": {"plasma_frequency_eV": 1.93, "rms_fermi_velocity_1e5_m_per_s": 2.18, "resistivity_times_mean_free_path_1e-16_ohm_m2": 32.0, "lowest_plasma_frequency_eV": 1.83, "highest_plasma_frequency_eV": 2.11, "resistivity_times_mean_free_path_along_best_axis_1e-16_ohm_m2": 24.7, "resistivity_times_mean_free_path_along_worst_axis_1e-16_ohm_m2": 37.5}, "ground_state": {"method": "r²SCAN", "program": "dft", "energy_above_hull_meV_per_atom": 106, "magnetic_order": "none"}, "notes_on_the_results": {"notes": ["The plasma frequency is 1.83 eV in the ab plane and 2.11 along c, with a root mean square of 1.93. On their own k-mesh, these sums have 0.38 states per eV and atom at the Fermi level.", "The resistivity times λ is 37.5 × 10⁻¹⁶ Ω m² in the ab plane and 24.7 along c, with a harmonic mean of 32.0."]}, "run_times": {"this_property": ["r²SCAN single point with band energies, 10 runs (18 atoms, 320 k-points): from 9 s (bands at 50 k-points) to 36 s (bands at 1,119 k-points) on 16 vCPUs (AMD EPYC), summing to 4.3 min.", "BoltzTraP2, band interpolation and Boltzmann transport, 5 runs (18 atoms): from 2 s (3 bands, 50 irreducible k-points) to 42 s (4 bands, 2,238 irreducible k-points) on 4 vCPUs (AMD EPYC), summing to 56 s.", "Together these used 72 vCPU-minutes."]}}